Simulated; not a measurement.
{"formula": "MoP2O7", "space_group": "P2_1", "property": "magnetic ordering temperature, exchange couplings and magnons", "method": {"name": "r²SCAN+U (U = 2.7 eV on Mo) fit to collinear orders' energies, with a classical Monte Carlo", "program": "The DFT code and UppASD 6.0.2", "known_error": "On oxides and fluorides with a U it was mostly too low, and came within a quarter of the measured ordering temperature for 7 of 9 in our first test but only 1 of 11 in a second, where it gave 0.1 to 2 times the measured one, and it was far too high for a ferromagnetic iodide."}, "notes": ["The couplings are from the energies of collinear orders, with the relaxed crystal held. 17 runs were made, in cells of up to 40 atoms. The k-meshes have 20 to 36 points.", "The Curie–Weiss temperature is much rougher than an ordering temperature, and can have the wrong sign where couplings compete.", "A coupling's neighbours are the number of such pairs that an atom of its first site has, on average.", "With the same couplings, quantum spins S would have mean-field and Curie–Weiss temperatures (S + 1)/S times as large as these classical ones.", "With a U the couplings and magnons may still be too strong. Classical spins order too low, which can hide that in the temperature.", "The remaining notes are on the crystal's structure and ground state.", "The gap in r²SCAN+U may be too narrow, but a U on Mo or W can also open a gap in a crystal that is really a metal.", "r²SCAN+U can choose the wrong magnetic order, or give one to a crystal that really has none."], "values": {"curie_temperature_K": 14, "mean_field_temperature_K": 20, "curie_weiss_temperature_K": 20, "model_keeps_the_order": true, "magnon_bandwidth_meV": 9.6, "spin_wave_stiffness_meV_Å2": 21, "exchange_stiffness_pJ_per_m": 0.12, "mean_spins_with_what_they_induce_μB": {"Mo": 2.0}, "chief_couplings": [{"pair": "Mo–Mo", "distance_Å": 4.92, "neighbours": 2, "J_meV": 1.48}, {"pair": "Mo–Mo", "distance_Å": 5.33, "neighbours": 2, "J_meV": 0.48}, {"pair": "Mo–Mo", "distance_Å": 5.79, "neighbours": 2, "J_meV": 0.46}, {"pair": "Mo–Mo", "distance_Å": 6.35, "neighbours": 2, "J_meV": 0.11}, {"pair": "Mo–Mo", "distance_Å": 6.42, "neighbours": 2, "J_meV": 0.09}, {"pair": "Mo–Mo", "distance_Å": 7.04, "neighbours": 2, "J_meV": -0.03}, {"pair": "Mo–Mo", "distance_Å": 7.35, "neighbours": 2, "J_meV": 0.02}]}, "structure": {"cell": {"a": 4.915, "b": 8.325, "c": 7.037, "beta": 106.54}, "sites": [["Mo", "2a", 0.2193, 0, 0.2286], ["P", "2a", 0.237, 0.7367, 0.6118], ["P", "2a", 0.3846, 0.3108, 0.0025], ["O", "2a", -0.0091, 0.6802, 0.685], ["O", "2a", 0.1466, 0.4336, 0.9622], ["O", "2a", 0.1379, 0.8386, 0.4303], ["O", "2a", 0.2856, 0.1396, 0.0042], ["O", "2a", 0.4243, 0.854, 0.7795], ["O", "2a", 0.4258, 0.5948, 0.5901], ["O", "2a", 0.4336, 0.827, 0.1401]], "relaxed_in": "r²SCAN+U (U = 2.7 eV on Mo)", "starting_structure": "a calculated one from the Alexandria database"}, "ground_state": {"method": "r²SCAN+U", "program": "dft", "energy_above_hull_meV_per_atom": 0, "magnetic_order": "ferromagnetic"}, "notes_on_the_results": {"notes": ["They are fitted to E = −Σ J e·e over pairs of unit vectors, so a positive J favours parallel spins. There are 7 couplings, out to 7.3 Å, which take in those of longer bonds. The fit misses the energies by 0.00 meV per spin, where those energies span 4.8 meV per spin.", "All of one atom's couplings add up to: Mo +5.22 meV.", "In the model this order is stable against every small turn, so no spiral, canting or other order lies lower.", "The magnons are from linear spin-wave theory without anisotropy. Their stiffness is the geometric mean of three principal values that run from 12 to 40 meV Å²."]}, "run_times": {"this_property": ["r²SCAN+U single point, 16 runs (spin-polarised): from 12 s (20 atoms, 36 k-points) to 59 s (40 atoms, 20 k-points) on 16 vCPUs, summing to 6.4 min.", "r²SCAN+U single point (20 atoms, 36 k-points, spin-polarised): 53 s on 4 vCPUs (Intel Xeon).", "UppASD, classical Heisenberg Monte Carlo temperature scan with the model's ground state and spin waves (2 spins and 14 couplings per cell, supercells of some thousands of spins): 27 s on 16 vCPUs (AMD EPYC).", "Together these used 1.9 vCPU-hours."]}}